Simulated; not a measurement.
{"title": "On fluorinated bixbyite In₂O₃(111), with 3.4 F per nm², HBr hands one Br to one In atom, and leaves with one of the surface's halogen atoms", "sort": "barrier of a ligand exchange", "process": "A model of a step in thermal atomic layer etching. Materials and reagents are varied systematically, so this pair needn't be a known or workable etch.", "equation": "F* + HBr → Br* + HF", "notation": "A star marks what is bound to the surface. Each gas is the one written molecule, though some would condense or form dimers, as those of Al and Ga do strongly.", "surface": "fluorinated bixbyite In₂O₃(111), with 3.4 F per nm². The reacting atom is one of the top In atoms, chosen for its bonds to F. It starts with 3 O and 3 F as neighbours, of which no F is terminal. Only paths that hand the ligand to that atom were searched.", "series": [{"series": "On fluorides and fluorinated surfaces, HBr hands one Br to a metal atom, and leaves with one of the surface's halogen atoms", "what_changes": "the surface", "here": "fluorinated bixbyite In₂O₃(111), with 3.4 F per nm²"}, {"series": "On fluorinated bixbyite In₂O₃(111), with 3.4 F per nm², a reagent hands one Br to one In atom, and leaves with one of the surface's halogen atoms", "what_changes": "the reagent", "here": "HBr"}, {"series": "On fluorinated bixbyite In₂O₃(111), with 3.4 F per nm², HL hands one L to one In atom, and leaves with one of the surface's halogen atoms", "what_changes": "the ligand L", "here": "Br"}], "method": {"slab": "The slab was cut from the bulk crystal, with 3 trilayers, of which the lowest is held. Some of the top layer's O were each exchanged for two F, at places that were sought with the learned potential PET-MAD and ranked in r²SCAN+rVV10. Its back has the same ending, which is held too. For this record DFT relaxed all but the 43 held atoms of the slab's 126 (In₄₈O₆₆F₁₂), in a periodic cell of 14.32 by 14.32 Å at 120° (1.78 nm²) that is 25 Å high.", "dft": "Plane-wave PAW DFT, with a cutoff of 570 eV (around which the plane waves fade out), a 2×2 mesh of k-points shifted from Γ by 0.5 and 0.5 of a step, Gaussian smearing of 0.02 eV and a dipole correction. Each gas is one molecule in a box, at the same cutoff. Structures were converged on r²SCAN+rVV10's own forces, to 0.03 eV/Å unless a doubt says otherwise, by our optimiser, in which a learned potential only chooses the next point. Each energy is then a single point with a search for lower electronic states, magnetic ones included. The values in HSE06-D3(BJ), rev-vdW-DF2, RPBE and ωB97M-V are such single points on r²SCAN+rVV10's structures, and not those methods' own minima or saddles. RPBE has no dispersion term, so can put a state that dispersion binds, as it does a large adsorbed molecule, far too high.", "search": "Paths were searched with the potential PET-MAD (PET-MAD-S 1.6, learned from r²SCAN without spin), with D3(BJ) added. From 12 choices of reacting atoms it relaxed 190 poses with the bonds half made, tried to climb from 11 of them to saddles, and drove the bonds from 20 other starts, and found 20 paths, repeats included. The choices were of these sorts: H goes to a bridging F of the same In atom; H goes to a bridging F that isn't bonded to that In atom. One of the lowest paths was then tried in DFT. Each saddle has a negative curvature in DFT, and was followed down on both sides. A lower path, or another reaction altogether, may exist. Any barrier between the gas and the path's start wasn't searched for in DFT. Where a path's products lie above its saddle, it was ranked mostly by their energy in the potential. The potential also searched for deeper bound states, from about 30 starts in which the ligand had already passed. DFT relaxed the adsorbed complex from a given start, which came from a separate calculation of this gas's adsorption anywhere on this face.", "zero_point_terms": "They are harmonic, from the vibrations of 18 atoms at and around the reacting bonds, with all the others held.", "warnings": "The optimiser's points go through the program's interface for dynamics, which can warn of a trajectory's energy whenever the search jumps to an unrelated structure. A real change of electronic state at a given structure shows against its single point, and is then listed as a doubt."}, "known_errors": ["This sort missed our check against the temperatures at which chlorosilanes begin to exchange Cl for F on fluoride powders, which tests only an order. Over 14 cases, the path's highest point over the free reagent in r²SCAN+rVV10 put 16 of 22 like pairs (73%) in the measured order, where the mark was 75% and chance gives 50%. No other reagent or sort of surface was tested. Si(CH₃)₄, which doesn't react, lay above SiCl₄ on 5 of the 5 fluorides that have both values, where the mark was 5 of 6. No single step's measured barrier was found.", "A search with twice the effort and another seed led DFT to a highest saddle or a product over 0.1 eV lower in 8 of 28 repeated cases (by up to 1.19 eV), and to another sort of outcome in 3. On bare oxides alone, it found a lower one in 4 of 7. A finer k-mesh changed 14 cases' energies by 0.003 eV on average (0.4% of their mean size), and by at most 0.01.", "Molecules and crystals passed our check of the changes between like cases, against measured or tabulated enthalpies, which include the vibrations that these energies lack. r²SCAN+rVV10's mean errors, with their shares of the enthalpies' mean size, were 0.17 eV (5%) for 19 sublimations of halides, 0.10 eV (9%) for 13 gaseous dimers and adducts, 0.31 eV (33%) for 9 gas reactions that each exchange two to four F for Cl (half of it from InF₃ alone) and 0.33 eV (35%) for 4 reactions that form gaseous acetylacetonates. In the first two groups its values mostly lie above the enthalpies. On r²SCAN+rVV10's structures the four shares were 4, 8, 50 and 52% in HSE06-D3(BJ); 11, 10, 39 and 46% in rev-vdW-DF2; 43, 42, 41 and 53% in RPBE; 4, 5, 35 and 24% in ωB97M-V.", "Energies are electronic ones, extrapolated to no smearing, with no zero-point, thermal or entropy terms and no spin–orbit coupling. They hold for this slab and coverage, and the slab's size wasn't varied for this case."], "doubts": ["Some of these results are doubtful; see the notes after them."], "reacting_bonds": {"site_and_mechanism": "H goes to a bridging F of the same In atom", "bonds_to_form": ["Br128–In102", "H127–F121"], "bonds_to_break": ["H127–Br128"], "bonds_free_to_break_or_stay": ["F121–In100", "F121–In102", "F121–In109"]}, "outcome": "One saddle was found on the path. Off this path, a larger rise is the leaving molecule's desorption (with any later settling of the surface), after the exchange, from the most strongly bound state that a separate search found.", "values": [{"quantity": "barrier", "definition": "The energy of the saddle less that of the adsorbed complex. The path itself starts 0.35 eV above the latter, and no barrier between those two was calculated.", "eV": {"r²SCAN+rVV10": 0.66, "HSE06-D3(BJ)": 0.67, "rev-vdW-DF2": 0.66, "RPBE": 0.73, "ωB97M-V": 0.77}, "agreement": "The slab's 4 methods with dispersion span 0.11 eV, or 17% of r²SCAN+rVV10's value.", "zero_point_term_to_add_eV": {"r²SCAN+rVV10": -0.01}}, {"quantity": "saddle's energy from the gas", "definition": "The energy of the saddle less that of the reactants apart. It's negative where the saddle lies below the gas's level.", "eV": {"r²SCAN+rVV10": 0.13, "HSE06-D3(BJ)": 0.12, "rev-vdW-DF2": 0.23, "RPBE": 0.72, "ωB97M-V": 0.26}, "agreement": "The slab's 4 methods with dispersion agree on the sign, and span 0.14 eV, or 108% of r²SCAN+rVV10's value. RPBE, without dispersion, has the same sign as r²SCAN+rVV10.", "zero_point_term_to_add_eV": {"r²SCAN+rVV10": 0.03}}, {"quantity": "reverse barrier", "definition": "The energy of the saddle less that of the path's end.", "eV": {"r²SCAN+rVV10": 1.35, "HSE06-D3(BJ)": 1.47, "rev-vdW-DF2": 1.25, "RPBE": 1.17, "ωB97M-V": 1.4}, "agreement": "The slab's 4 methods with dispersion span 0.22 eV, or 16% of r²SCAN+rVV10's value.", "zero_point_term_to_add_eV": {"r²SCAN+rVV10": -0.08}}, {"quantity": "adsorption energy", "definition": "The energy of the adsorbed complex less that of the reactants apart. It's negative where the gas binds, before it reacts.", "eV": {"r²SCAN+rVV10": -0.53, "HSE06-D3(BJ)": -0.55, "rev-vdW-DF2": -0.43, "RPBE": -0.01, "ωB97M-V": -0.51}, "agreement": "The slab's 4 methods with dispersion agree on the sign, and span 0.12 eV, or 23% of r²SCAN+rVV10's value.", "zero_point_term_to_add_eV": {"r²SCAN+rVV10": 0.04}}, {"quantity": "reaction energy", "definition": "The energy of the products apart less that of the reactants apart. It's negative where the step releases energy. The surface after was relaxed from this path's end, and may not be in its lowest form.", "eV": {"r²SCAN+rVV10": -0.57, "HSE06-D3(BJ)": -0.82, "rev-vdW-DF2": -0.54, "RPBE": -0.31, "ωB97M-V": -0.6}, "agreement": "The slab's 4 methods with dispersion agree on the sign, and span 0.28 eV, or 49% of r²SCAN+rVV10's value. RPBE, without dispersion, has the same sign as r²SCAN+rVV10.", "zero_point_term_to_add_eV": {"r²SCAN+rVV10": 0.06}}, {"quantity": "reaction energy before anything leaves", "definition": "The energy of the path's end less that of the reactants apart.", "eV": {"r²SCAN+rVV10": -1.22, "HSE06-D3(BJ)": -1.35, "rev-vdW-DF2": -1.02, "RPBE": -0.46, "ωB97M-V": -1.14}, "agreement": "The slab's 4 methods with dispersion agree on the sign, and span 0.33 eV, or 27% of r²SCAN+rVV10's value. RPBE, without dispersion, has the same sign as r²SCAN+rVV10.", "zero_point_term_to_add_eV": {"r²SCAN+rVV10": 0.11}}, {"quantity": "desorption energy of what leaves", "definition": "The energy of the products apart less that of the path's end. It includes the surface's relaxation afterwards, and no barrier to it was searched for.", "eV": {"r²SCAN+rVV10": 0.65, "HSE06-D3(BJ)": 0.53, "rev-vdW-DF2": 0.48, "RPBE": 0.14, "ωB97M-V": 0.53}, "agreement": "The slab's 4 methods with dispersion agree on the sign, and span 0.17 eV, or 26% of r²SCAN+rVV10's value. RPBE, without dispersion, has the same sign as r²SCAN+rVV10.", "zero_point_term_to_add_eV": {"r²SCAN+rVV10": -0.05}}, {"quantity": "energy of the deepest bound state that a separate search found", "definition": "From the reactants apart. The potential proposed it, and DFT relaxed it. The way into it wasn't calculated. In it the exchange is done, and the molecule that is to leave is still adsorbed. It has the bonds In97–F124 2.19, In103–Br128 2.90, In110–Br128 2.74, F124–H127 1.08 and F126–H127 1.20 Å.", "eV": {"r²SCAN+rVV10": -1.98, "HSE06-D3(BJ)": -2.13, "rev-vdW-DF2": -1.7, "RPBE": -1.09, "ωB97M-V": -1.88}, "agreement": "The slab's 4 methods with dispersion agree on the sign, and span 0.43 eV, or 22% of r²SCAN+rVV10's value. RPBE, without dispersion, has the same sign as r²SCAN+rVV10."}, {"quantity": "rise from that state", "definition": "The energy of the leaving gas and the surface that this state leaves (which is lower than the surface after the step), less that state's. It is the leaving molecule's desorption (with any later settling of the surface), after the exchange, from the most strongly bound state that a separate search found. It matters only if the molecule reaches that state. The other values count from the path's own states.", "eV": {"r²SCAN+rVV10": 1.13, "HSE06-D3(BJ)": 1.06, "rev-vdW-DF2": 0.92, "RPBE": 0.53, "ωB97M-V": 1.01}, "agreement": "The slab's 4 methods with dispersion span 0.21 eV, or 19% of r²SCAN+rVV10's value."}], "rate_constants": {"about": "log₁₀ of rates in s⁻¹ over one saddle at one site, by harmonic transition-state theory. Each takes its method's energies, and r²SCAN+rVV10's quantum vibrations of the atoms that the zero-point terms cover, with those under 50 cm⁻¹ raised to that. The spread is that of the methods with dispersion. It isn't the whole error, since tunnelling, other paths, anharmonic motion and the other atoms' entropy are left out. None is given where a barrier is too low for the theory, or from a molecule that the method binds by under 3kT. They haven't been checked against measurements, and aren't rates of growth or etching.", "tables": [{"of": "From the gas over the saddle. It's for a free site and an ideal gas at 1 Torr, and holds while adsorbed molecules mostly desorb again. None is given where they would mostly fill the site.", "rates": [{"celsius": 150, "log10_per_second": {"r²SCAN+rVV10": 0.4, "HSE06-D3(BJ)": 0.6, "rev-vdW-DF2": -0.8, "RPBE": -6.6, "ωB97M-V": -1.1}, "spread_in_decades": 1.7}, {"celsius": 250, "log10_per_second": {"r²SCAN+rVV10": 0.8, "HSE06-D3(BJ)": 0.9, "rev-vdW-DF2": -0.2, "RPBE": -4.9, "ωB97M-V": -0.5}, "spread_in_decades": 1.4}, {"celsius": 350, "log10_per_second": {"r²SCAN+rVV10": 1.0, "HSE06-D3(BJ)": 1.1, "rev-vdW-DF2": 0.2, "RPBE": -3.7, "ωB97M-V": 0.0}, "spread_in_decades": 1.1}]}, {"of": "From the adsorbed complex over the saddle. The molecule can desorb instead, so this doesn't rank gases by how readily they react.", "rates": [{"celsius": 150, "log10_per_second": {"r²SCAN+rVV10": 4.1, "HSE06-D3(BJ)": 4.1, "rev-vdW-DF2": 4.2, "RPBE": null, "ωB97M-V": 2.8}, "spread_in_decades": 1.4}, {"celsius": 250, "log10_per_second": {"r²SCAN+rVV10": 5.6, "HSE06-D3(BJ)": 5.5, "rev-vdW-DF2": 5.6, "RPBE": null, "ωB97M-V": 4.5}, "spread_in_decades": 1.1}, {"celsius": 350, "log10_per_second": {"r²SCAN+rVV10": 6.5, "HSE06-D3(BJ)": 6.5, "rev-vdW-DF2": 6.6, "RPBE": null, "ωB97M-V": 5.7}, "spread_in_decades": 0.9}]}, {"of": "Backwards from the path's end over the saddle. The molecule can desorb instead, so this doesn't rank gases by how readily they react.", "rates": [{"celsius": 150, "log10_per_second": {"r²SCAN+rVV10": -2.7, "HSE06-D3(BJ)": -4.1, "rev-vdW-DF2": -1.5, "RPBE": null, "ωB97M-V": -3.2}, "spread_in_decades": 2.6}, {"celsius": 250, "log10_per_second": {"r²SCAN+rVV10": 0.2, "HSE06-D3(BJ)": -0.9, "rev-vdW-DF2": 1.2, "RPBE": null, "ωB97M-V": -0.2}, "spread_in_decades": 2.1}, {"celsius": 350, "log10_per_second": {"r²SCAN+rVV10": 2.2, "HSE06-D3(BJ)": 1.3, "rev-vdW-DF2": 3.1, "RPBE": null, "ωB97M-V": 1.8}, "spread_in_decades": 1.8}]}]}, "states": {"about": "All of these are r²SCAN+rVV10's, unless a key names another method. An atom's number is its place in the cell, and a bonded neighbour is any atom within about 1.3 times the sum of the covalent radii, which at a saddle can be a mere contact. Energies count from the surface before the step, with any arriving gas far away. An imaginary wavenumber is from DFT's curvature along a direction that the optimiser's model gave, so its size is a lower limit. Stiff vibrations are the harmonic ones above 1300 cm⁻¹, of the atoms around the reacting bonds alone. A slab's gap and edges are those of the whole thin slab at its k-points, surface states and underside included, so they aren't the material's own. Those points omit Γ, so they can overstate even the slab's gap, and serve only to compare states. Where a molecule has no bound empty level, its LUMO is a state of its box. The dipole is the whole cell's, and is positive where its positive end is on top.", "in_order": [{"state": "the surface before the step", "is": "a minimum", "lengths_Å": {"F121–In100": 2.44, "F121–In102": 2.22, "F121–In109": 2.29}, "bonded_neighbours_Å": {"In100": "O118 2.11, O112 2.12, O77 2.21, O90 2.22, O86 2.25, F121 2.44", "In102": "O85 2.11, O86 2.11, O84 2.11, F122 2.22, F123 2.22, F121 2.22", "In109": "O87 2.08, O90 2.14, O119 2.15, O84 2.28, F125 2.20, F121 2.29", "F121": "In102 2.22, In109 2.29, In100 2.44"}, "bader_charges_e": {"In100": 1.95, "In102": 2.03, "In109": 2.01, "F121": -0.78}, "gap_eV": {"r²SCAN+rVV10": 1.99, "HSE06-D3(BJ)": 2.96}, "band_edges_from_the_vacuum_eV": {"r²SCAN+rVV10": {"highest_filled": -7.25, "lowest_empty": -5.26}, "HSE06-D3(BJ)": {"highest_filled": -7.94, "lowest_empty": -4.98}}, "dipole_e_Å": 0.04}, {"state": "the arriving gas", "is": "a molecule of HBr", "lengths_Å": {"H127–Br128": 1.42}, "stiff_vibrations_per_cm": [2637], "bonded_neighbours_Å": {"H127": "Br128 1.42", "Br128": "H127 1.42"}, "bader_charges_e": {"H127": 0.13, "Br128": -0.13}, "homo_lumo_gap_eV": {"r²SCAN+rVV10": 6.8, "HSE06-D3(BJ)": 7.32}}, {"state": "the adsorbed complex", "is": "a minimum off the path, the lowest that was found with the gas whole, which may lie at another site", "energy_eV": -0.53, "lengths_Å": {"H127–Br128": 1.43, "Br128–In97": 2.98, "Br128–F126": 3.15}, "stiff_vibrations_per_cm": [2572], "bonded_neighbours_Å": {"In97": "O94 2.09, O113 2.10, O95 2.21, O72 2.22, O92 2.24, Br128 2.98", "F126": "In111 2.23, In104 2.28", "H127": "Br128 1.43", "Br128": "H127 1.43, In97 2.98"}, "bader_charges_e": {"In97": 1.91, "F126": -0.79, "H127": 0.16, "Br128": -0.09, "sum over the atoms from the gas": 0.07}, "gap_eV": {"r²SCAN+rVV10": 2.0, "HSE06-D3(BJ)": 2.97}, "dipole_e_Å": 0.27, "other_bonds_since_the_reactants": "In97–Br128 formed"}, {"state": "the path's start", "is": "a minimum", "energy_eV": -0.18, "lengths_Å": {"Br128–In102": 4.13, "H127–F121": 1.98, "H127–Br128": 1.43, "F121–In100": 2.5, "F121–In102": 2.24, "F121–In109": 2.3}}, {"state": "the saddle", "is": "a saddle", "energy_eV": 0.13, "lengths_Å": {"Br128–In102": 3.01, "H127–F121": 1.39, "H127–Br128": 1.51, "F121–In100": 2.31, "F121–In102": 2.88, "F121–In109": 2.25}, "angles_deg": {"H127–Br128–In102": 71, "F121–In102–Br128": 57, "Br128–H127–F121": 155, "In100–F121–H127": 128, "In102–F121–H127": 77, "In109–F121–H127": 123}, "imaginary_wavenumber_per_cm": 95, "stiff_vibrations_per_cm": [1710], "bonded_neighbours_Å": {"In100": "O112 2.10, O118 2.12, O77 2.19, O86 2.25, O90 2.28, F121 2.31", "In102": "O85 2.09, O86 2.11, O84 2.11, F122 2.26, F123 2.26, Br128 3.01", "In109": "O87 2.07, O90 2.15, O119 2.16, O84 2.27, F125 2.20, F121 2.25", "F121": "In109 2.25, In100 2.31", "H127": "Br128 1.51", "Br128": "H127 1.51, In102 3.01"}, "bader_charges_e": {"In100": 1.96, "In102": 1.95, "In109": 2.01, "F121": -0.77, "H127": 0.39, "Br128": -0.33}, "gap_eV": {"r²SCAN+rVV10": 2.0, "HSE06-D3(BJ)": 2.96}, "dipole_e_Å": 0.06}, {"state": "the path's end", "is": "a minimum", "energy_eV": -1.22, "lengths_Å": {"Br128–In102": 2.76, "H127–F121": 1.03, "H127–Br128": 4.1, "F121–In100": 4.17, "F121–In102": 6.18, "F121–In109": 7.2}, "stiff_vibrations_per_cm": [2121], "bonded_neighbours_Å": {"In100": "O112 2.11, O118 2.11, O77 2.18, O90 2.21, O86 2.26, Br128 2.95", "In102": "O85 2.09, O84 2.11, O86 2.12, F123 2.23, F122 2.24, Br128 2.76", "In109": "O87 2.07, O119 2.14, O90 2.15, O84 2.31, F125 2.22, Br128 2.75", "F121": "H127 1.03, In108 2.33", "H127": "F121 1.03", "Br128": "In109 2.75, In102 2.76, In100 2.95"}, "bader_charges_e": {"In100": 1.9, "In102": 1.94, "In109": 1.93, "F121": -0.76, "H127": 0.7, "Br128": -0.53}, "gap_eV": {"r²SCAN+rVV10": 2.03, "HSE06-D3(BJ)": 2.99}, "dipole_e_Å": -0.1, "other_bonds_since_the_reactants": "In100–Br128, In108–F121 and In109–Br128 formed"}, {"state": "the surface after the step", "is": "a minimum", "lengths_Å": {"Br128–In102": 2.75}, "bonded_neighbours_Å": {"In100": "O118 2.10, O112 2.11, O77 2.19, O90 2.24, O86 2.26, Br128 2.96", "In102": "O85 2.09, O84 2.11, O86 2.12, F123 2.24, F122 2.24, Br128 2.75", "In109": "O87 2.07, O119 2.15, O90 2.15, O84 2.31, F125 2.22, Br128 2.75", "Br128": "In109 2.75, In102 2.75, In100 2.96"}, "bader_charges_e": {"In100": 1.9, "In102": 1.94, "In109": 1.93, "Br128": -0.53}, "gap_eV": {"r²SCAN+rVV10": 2.02, "HSE06-D3(BJ)": 2.98}, "band_edges_from_the_vacuum_eV": {"r²SCAN+rVV10": {"highest_filled": -7.23, "lowest_empty": -5.22}, "HSE06-D3(BJ)": {"highest_filled": -7.92, "lowest_empty": -4.94}}, "dipole_e_Å": 0.06, "other_bonds_since_the_reactants": "In100–Br128 and In109–Br128 formed"}, {"state": "the leaving gas", "is": "a molecule of HF", "lengths_Å": {"H127–F121": 0.92}, "stiff_vibrations_per_cm": [4093], "bonded_neighbours_Å": {"F121": "H127 0.92", "H127": "F121 0.92"}, "bader_charges_e": {"F121": -0.72, "H127": 0.72}, "homo_lumo_gap_eV": {"r²SCAN+rVV10": 9.74, "HSE06-D3(BJ)": 10.74}}]}, "structures": {"about": "Positions in Å of the reacting groups and the atoms that hold them, with the vacuum along +z. The minima and saddles are r²SCAN+rVV10's. The slab is periodic in its plane, so two bonded atoms may be printed a cell apart.", "the path's start": "O77 -1.93 3.40 10.93; O84 1.66 0.97 12.30; O85 0.01 -1.93 12.29; O86 -1.66 0.97 12.30; O87 3.33 4.08 12.46; O90 0.25 3.92 12.52; In100 -1.72 3.07 13.09; In102 0.00 -0.01 13.16; In108 -5.37 2.96 13.46; In109 1.90 2.92 13.44; O112 -2.03 5.06 13.75; O118 -3.43 2.26 14.01; O119 3.67 1.84 14.00; F121 0.07 1.88 14.36; F122 -1.67 -0.91 14.30; F123 1.62 -0.99 14.31; F125 2.17 4.75 14.64; H127 -0.07 1.21 16.22; Br128 -0.16 0.26 17.28", "the saddle": "O77 -1.93 3.37 10.94; O84 1.59 0.97 12.43; O85 0.02 -1.95 12.32; O86 -1.59 0.95 12.41; O87 3.35 4.10 12.45; O90 0.28 3.97 12.44; In100 -1.71 3.09 13.11; In102 0.00 -0.11 13.31; In108 -5.36 2.94 13.46; In109 1.91 2.98 13.43; O112 -2.00 5.07 13.75; O118 -3.43 2.25 13.99; O119 3.67 1.86 14.00; F121 0.02 2.50 14.53; F122 -1.79 -1.10 14.27; F123 1.76 -1.11 14.31; F125 2.21 4.80 14.63; H127 -0.04 1.64 15.62; Br128 -0.04 0.29 16.30", "the path's end": "O77 -1.93 3.39 10.94; O84 1.64 0.97 12.33; O85 0.01 -1.94 12.29; O86 -1.66 0.96 12.32; O87 3.33 4.09 12.46; O90 0.26 3.91 12.53; In100 -1.71 3.08 13.09; In102 0.00 -0.05 13.18; In108 -5.44 2.97 13.51; In109 1.94 2.95 13.48; O112 -2.03 5.06 13.74; O118 -3.38 2.22 14.04; O119 3.69 1.84 13.99; F121 -4.88 2.71 15.76; F122 -1.70 -0.98 14.30; F123 1.63 -1.06 14.33; F125 2.24 4.81 14.65; H127 -4.02 2.48 15.24; Br128 0.03 1.88 15.14", "the deeper bound state": "O77 12.41 3.40 10.91; O84 15.98 1.00 12.27; O85 14.34 -1.92 12.28; O86 12.68 0.96 12.27; O87 17.66 4.09 12.46; O90 14.60 3.94 12.49; In97 9.24 -3.30 13.07; In100 12.65 3.07 13.07; In102 14.34 0.01 13.14; In103 10.68 6.24 13.31; In109 16.22 2.94 13.44; In110 8.70 9.34 13.42; O112 12.35 5.04 13.77; O118 10.90 2.28 13.92; O119 17.97 1.85 14.00; F121 14.36 1.91 14.30; F122 12.73 -0.89 14.30; F123 15.94 -0.92 14.30; F124 9.07 -2.57 15.13; F125 16.49 4.76 14.63; F126 9.85 -0.43 15.13; H127 9.46 -1.56 15.19; Br128 10.46 8.36 15.29"}, "notes_on_the_results": {"doubts": ["One of the potential's lowest adsorbed complexes reacted as DFT relaxed it, by this step or another, so there may be a way with no barrier.", "In the adsorbed complex, from which the barrier counts, the gas is bonded to In97 and not to the reacting site. It binds there by 0.53 eV in r²SCAN+rVV10, so much of that value may be its release, and not the reaction's own barrier."]}, "run_times": ["search for a molecule's low forms with the learned potential OrbMol-v2, 2 runs (2 atoms): 9 to 16 s each on 8 vCPUs (AMD EPYC).", "search for the step's paths with the learned potential PET-MAD and D3(BJ) (128 atoms): 2,859 s on 16 vCPUs (AMD EPYC).", "r²SCAN+rVV10 relaxation, with the learned potential PET-MAD choosing the steps, 12 runs (126 to 128 atoms): 103 to 457 s each on 16 vCPUs (AMD EPYC, Intel Xeon, Intel Xeon 6975P-C).", "r²SCAN+rVV10 single point, with a search for lower electronic states, 15 runs (126 to 128 atoms): 194 to 1,195 s each on 16 vCPUs (AMD EPYC, AMD EPYC 9755, Intel Xeon, Intel Xeon 6975P-C).", "r²SCAN+rVV10 relaxation of a molecule in the DFT code, with the learned potential PET-MAD choosing the steps, 3 runs (2 atoms): 12 to 28 s each on 8 vCPUs (AMD EPYC, Intel Xeon).", "r²SCAN+rVV10 single point of a molecule in the DFT code, with a search for lower electronic states, 5 runs (2 atoms): 13 to 36 s each on 8 vCPUs (AMD EPYC, Intel Xeon).", "r²SCAN+rVV10 search for saddles and their ends in the DFT code, with the learned potential PET-MAD choosing the steps (128 atoms): 1,474 s on 16 vCPUs (AMD EPYC).", "rev-vdW-DF2 single point of a molecule in the DFT code, with a search for lower electronic states, 4 runs (2 atoms): 14 to 19 s each on 8 vCPUs (AMD EPYC).", "RPBE single point of a molecule in the DFT code, with a search for lower electronic states, 4 runs (2 atoms): 8 to 9 s each on 8 vCPUs (AMD EPYC).", "HSE06-D3(BJ) single point of a molecule in the DFT code, with a search for lower electronic states, 4 runs (2 atoms): 13 to 21 s each on 8 vCPUs (AMD EPYC).", "ωB97M-V single point of a molecule in the DFT code, with a search for lower electronic states, 4 runs (2 atoms): 32 to 66 s each on 8 vCPUs (AMD EPYC).", "rev-vdW-DF2 single point, with a search for lower electronic states, 6 runs (126 to 128 atoms): 131 to 494 s each on 16 vCPUs (AMD EPYC, AMD EPYC 9755, Intel Xeon).", "RPBE single point, with a search for lower electronic states, 6 runs (126 to 128 atoms): 143 to 332 s each on 16 vCPUs (AMD EPYC, AMD EPYC 9755, Intel Xeon).", "HSE06-D3(BJ) single point, with a search for lower electronic states, 3 runs (126 atoms): 30 to 32 s each on one H200.", "ωB97M-V single point, with a search for lower electronic states, 3 runs (126 atoms): 95 to 101 s each on one H200.", "rev-vdW-DF2 single points on 4 structures in the DFT code, with a search for lower electronic states (128 atoms): 763 s on 16 vCPUs (AMD EPYC).", "RPBE single points on 4 structures in the DFT code, with a search for lower electronic states (128 atoms): 1,684 s on 16 vCPUs (Intel Xeon).", "HSE06-D3(BJ) single points on 4 structures in the DFT code, with a search for lower electronic states (128 atoms): 139 s on one H100.", "ωB97M-V single points on 4 structures in the DFT code, with a search for lower electronic states (128 atoms): 438 s on one H100.", "r²SCAN+rVV10 force constants by finite differences in the DFT code, 6 runs (126 to 128 atoms): 2,804 to 12,579 s each on 16 vCPUs (AMD EPYC, AMD EPYC 9755, Intel Xeon).", "r²SCAN+rVV10 force constants by finite differences in the DFT code, 2 runs (2 atoms): 31 to 41 s each on 8 vCPUs (AMD EPYC).", "search for bound states with the learned potential PET-MAD and D3(BJ) (128 atoms): 403 s on 16 vCPUs (AMD EPYC).", "HSE06-D3(BJ) single point, with a search for lower electronic states, 3 runs (126 to 128 atoms): 39 to 42 s each on one H100.", "ωB97M-V single point, with a search for lower electronic states, 3 runs (126 to 128 atoms): 102 to 117 s each on one H100.", "search for low forms with the learned potential PET-MAD and D3(BJ) (126 atoms): 980 s on 16 vCPUs (AMD EPYC).", "r²SCAN+rVV10 relaxation of a molecule in the DFT code, with the learned potential OrbMol-v2 choosing the steps, 2 runs (2 atoms): 12 to 13 s each on 16 vCPUs (AMD EPYC)."]}